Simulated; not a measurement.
{"formula": "Li2La3AmSb2O12", "space_group": "P1", "property": "magnetic ground state among collinear orders", "method": {"name": "r²SCAN", "program": "dft", "known_error": "On compounds of Ce, Yb and the actinides in our tests, it told rightly whether a magnet has a net moment or is an antiferromagnet in 29 of 41, and gave moments to 30 of 43 that have no magnetic order."}, "notes": ["The moments are spins alone, and a site's is that within a sphere whose radius is about 0.4 of its atom's shortest bond.", "The values with spin–orbit coupling rest on a further run, with no atom moved and the spins started along c. All the others leave it out.", "Nearly all the compounds of Am from which the hull is built are copies of like elements' compounds, so a missing competing phase is likelier than usual.", "A partly filled 5f shell has several states in r²SCAN, and a calculation can end in one that is up to 0.1 eV per atom above the lowest, with another gap and another ranking of the magnetic orders. In our tests against measurement, r²SCAN bound trivalent americium too weakly, by about 0.8 eV for each Am atom, and tetravalent by 0.4. So it can make americium divalent where it really isn't.", "The moments on americium are the spins alone, without the orbital moment. In trivalent americium, the usual kind, the orbital moment cancels the spin, so americium may really have no moment.", "r²SCAN puts the filled 5f levels of americium too high and the empty ones too low, so the real gap may be much wider than r²SCAN's, as it was by 1.5 to 2 eV in our tests of three dioxides.", "The ground state's two gaps alone don't show whether spin–orbit coupling has inverted the bands.", "With spin–orbit coupling a gap in r²SCAN is usually too narrow, unless the bands are inverted, so it needn't be nearer the real one than the gap without."], "caution": "Some of these results are doubtful; see the notes after them.", "structure": {"cell": {"a": 5.598, "b": 5.74, "c": 7.943, "alpha": 89.97, "beta": 90.34, "gamma": 90.42}, "sites": [["Li", "1a", 0, 0, 0], ["Li", "1a", 0.496, 0.5021, 0.5064], ["La", "1a", 0.009, 0.5498, 0.2518], ["La", "1a", 0.4884, 0.0486, 0.2535], ["La", "1a", 0.9881, 0.454, 0.7542], ["Am", "1a", 0.5067, 0.9504, 0.7517], ["Sb", "1a", -0.0006, 0.001, 0.5053], ["Sb", "1a", 0.498, 0.5005, 1.0012], ["O", "1a", 0.098, 0.0294, 0.745], ["O", "1a", 0.1866, 0.2883, 0.4551], ["O", "1a", 0.2094, 0.3098, 0.0469], ["O", "1a", 0.2865, 0.8099, 0.4621], ["O", "1a", 0.3095, 0.7868, 0.0478], ["O", "1a", 0.4125, 0.5324, 0.7604], ["O", "1a", 0.5857, 0.4738, 0.2433], ["O", "1a", 0.6827, 0.2119, 0.952], ["O", "1a", 0.7102, 0.1877, 0.5526], ["O", "1a", 0.7855, 0.6941, 0.9593], ["O", "1a", 0.8073, 0.7167, 0.5532], ["O", "1a", 0.912, 0.9753, 0.2633]], "relaxed_in": "r²SCAN", "starting_structure": "a guess, made by putting other elements into another crystal's structure, with its cell estimated from like compounds, by learned potentials and a fit to DFT's volumes"}, "values": {"magnetic_order": "ferromagnetic", "kind_of_order_is_decided_in_this_method": false, "net_moment_μB_per_formula_unit": 6.0, "magnetisation_T": 0.27, "site_moments_μB": {"Am": 5.44}, "with_spin_orbit": {"sizes_of_spin_moments_μB": {"Am": 5.26}, "net_spin_moment_μB_per_formula_unit": 5.84}, "without_it_on_the_same_k_points": {"sizes_of_spin_moments_μB": {"Am": 5.44}, "net_spin_moment_μB_per_formula_unit": 6.0}, "list_of_orders": [{"order": "spins opposed in none of the Am–Am pairs at 5.60 Å, none at 5.74 Å and all at 7.94 Å", "energy_meV_per_magnetic_atom": -0.1}, {"order": "parallel spins", "energy_meV_per_magnetic_atom": 0}, {"order": "spins opposed in none of the Am–Am pairs at 5.60 Å, all at 5.74 Å and all at 7.94 Å", "energy_meV_per_magnetic_atom": 0.8}, {"order": "spins opposed in none of the Am–Am pairs at 5.60 Å, all at 5.74 Å and none at 7.94 Å", "energy_meV_per_magnetic_atom": 0.8}, {"order": "spins opposed in all of the Am–Am pairs at 5.60 Å, none at 5.74 Å and none at 7.94 Å", "energy_meV_per_magnetic_atom": 1.1}]}, "ground_state": {"method": "r²SCAN", "program": "dft", "energy_above_hull_meV_per_atom": 14}, "notes_on_the_results": {"notes": ["By their coarse meshes of k-points, the list's energies can be several meV off.", "The magnetic order is undecided, since the lowest states are too close to rank with confidence. One of them has opposed spins and no net moment, and the values are for another.", "This is the lowest state found from eight collinear starts. The list's distances and energies, per Am, are from rougher runs with fewer k-points, on the structure relaxed from parallel spins. With the full k-points, and relaxed only where that promised a gain, the best other state lies within 0.1 meV per Am of it. In the rougher runs, an opposed order at +2.0 meV per Am has a gap in r²SCAN that is 0.10 eV wider than parallel spins'. The list leaves out further states, from +1.1 up."]}}